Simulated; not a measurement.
{"material": "amorphous Ge₃₀Se₅₃S₁₇", "family": "infrared chalcogenide glasses", "design": {"base": "Se", "second": "Ge", "second_percent": 30, "third": "S", "third_percent": 17, "fourth": null, "fourth_percent": 0}, "nominal_atomic_percent": {"Ge": 30.0, "S": 17.0, "Se": 53.0}, "method": "One cell of this glass, which learned potentials quenched from the melt and DFT then relaxed. One cell's values scatter about the glass's. The melts were cooled under a load, which was chosen to bring six trial glasses near their measured densities. So fast a quench leaves more disorder than a real glass has, and the composition may really crystallise or unmix. VASP then calculated the cells in r²SCAN+rVV10 at one k-point, without spin. A cell counts as relaxed if no force is over 0.15 eV/Å. A learned potential proposes how the ions follow a strain or a field, and directions in which it slides are pinned. That can leave one cell's modulus a fifth too high. The moduli are Voigt's averages, an upper bound. Neighbours are counted within 0.4 Å of the sum of their covalent radii but not across four-membered rings, and their means are over the atoms. The mean bond length averages each kind of bond's median. The formation energy is from the elements' crystals and molecules, whose runs had their own cutoff and k-meshes, with no correction. The electrons' responses are plain r²SCAN's. The spectrum is of independent electrons on a finer mesh, with the empty bands raised by HSE06's shift. Tauc's line is fitted where α is 100,000 to 400,000 per cm. The index is at 1550 nm, from that spectrum alone. The index leaves out the defects' absorption, below the Tauc gap or under 0.25 eV in r²SCAN. A nearly gapless cell's index can be a fifth from the others'.", "check_against_measurements": {"summary": "Against measurements on chalcogenide films and glasses, this method's mean error, and its root-mean-square error in a change, were: density 3% low and 4% (32 cases, and 1 with no value); Young's modulus 14% low and 20% (32 cases); index 7% high and 11% (18 cases); dielectric constant κ 4% high and 24% (8 cases, and 2 with no value); Tauc gap 22% low and 29% (27 cases). Over amorphous materials of all sorts, they were 1% high and 2% for 50 bond lengths, and 1% high and 13% for 53 coordination numbers. Between like materials the Tauc gap did no better than predicting no change. There were too few cases to judge dielectric constant κ. No formation energy or thermal conductivity was compared.", "properties": {"density": {"bar": "met", "least_change_taken_as_resolved": "10%"}, "Young's modulus": {"bar": "missed, with an error in a change of 20%, against a bar of 13% and 44% for predicting no change", "least_change_taken_as_resolved": "22%"}, "refractive index": {"bar": "missed, with an error in a change of 11%, against a bar of 3.5% and 22% for predicting no change", "least_change_taken_as_resolved": "13%"}, "mean bond length": {"bar": "missed, with an error in a change of 2.7% among films, against a bar of 2% and 22% for predicting no change", "least_change_taken_as_resolved": "4%"}, "mean coordination number": {"bar": "missed, with an error in a change of 13% (15% among films), against a bar of 10% and 69% for predicting no change", "least_change_taken_as_resolved": "17%"}}, "failed": {"Tauc gap, between like materials": "an error in a change of 29%, against a bar of 9% and 24% for predicting no change"}}, "atoms_in_the_cell": {"Ge": 30, "S": 17, "Se": 53}, "density_g_per_cm3": 3.825, "youngs_modulus_gpa": 16.143, "mean_coordination": 2.6, "mean_bond_length_angstrom": 2.34, "formation_energy_ev_per_atom": -0.188, "static_dielectric_constant": 7.993, "refractive_index": 2.399, "tauc_gap_ev": 1.511, "bulk_modulus_gpa": 12.44, "shear_modulus_gpa": 6.287, "electronic_dielectric_constant": 5.693, "hse06_gap_between_levels_at_gamma_ev": 1.542, "failures": [], "structure_from_the_learned_potential": {"cubic_cell_side_angstrom": 14.398, "positions_angstrom": {"Ge": [[6.037, 10.066, 4.622], [4.558, 3.193, 1.591], [0.529, 11.99, 8.145], [9.862, 8.951, 12.151], [12.817, 9.211, 7.9], [6.042, 13.636, 4.017], [12.479, 12.09, 5.648], [12.032, 3.833, 1.966], [9.998, 11.676, 14.04], [3.047, 13.744, 10.342], [7.558, 4.48, 8.513], [6.758, 12.862, 9.817], [6.855, 3.416, 13.35], [4.968, 8.644, 7.123], [4.568, 10.881, 1.64], [2.082, 7.654, 5.408], [1.781, 5.251, 11.605], [5.325, 4.439, 10.503], [8.254, 4.004, 5.242], [14.254, 5.97, 3.442], [8.681, 0.499, 8.74], [3.366, 14.201, 2.347], [0.749, 11.456, 11.611], [10.065, 4.124, 14.13], [10.595, 2.376, 7.072], [1.206, 2.375, 10.581], [13.019, 3.662, 9.484], [1.569, 8.791, 12.812], [11.858, 11.951, 2.602], [11.558, 7.117, 9.527]], "S": [[10.655, 13.774, 0.015], [6.048, 9.471, 2.456], [8.548, 5.537, 6.871], [13.691, 12.067, 10.019], [9.164, 2.786, 8.919], [11.928, 7.21, 7.327], [10.222, 2.966, 4.973], [2.841, 1.418, 9.45], [2.154, 9.852, 10.913], [5.411, 2.667, 11.825], [11.047, 7.496, 13.386], [10.998, 10.861, 12.205], [0.441, 6.016, 5.567], [6.664, 14.299, 8.062], [10.487, 0.185, 7.453], [8.908, 3.009, 12.58], [1.763, 3.237, 12.559]], "Se": [[5.516, 13.182, 1.615], [9.491, 8.2, 9.917], [4.33, 10.593, 13.719], [7.618, 0.986, 3.986], [7.734, 9.258, 13.224], [3.576, 6.757, 7.136], [0.387, 6.69, 12.808], [0.926, 4.526, 9.349], [6.581, 2.119, 0.886], [1.689, 13.559, 12.266], [3.54, 8.4, 14.052], [12.657, 3.496, 7.17], [7.302, 10.642, 9.133], [1.691, 12.734, 1.611], [6.882, 2.169, 5.936], [3.949, 10.305, 5.716], [11.227, 10.892, 7.295], [7.705, 11.612, 13.422], [12.689, 13.284, 0.783], [0.811, 4.111, 2.303], [8.811, 13.702, 10.737], [5.091, 13.278, 11.445], [10.337, 10.422, 1.624], [2.501, 10.891, 2.813], [6.387, 5.674, 14.026], [5.391, 9.302, 9.384], [10.98, 13.36, 4.319], [2.87, 12.272, 8.512], [14.389, 10.385, 13.591], [9.799, 3.038, 1.837], [6.994, 8.329, 5.856], [12.412, 4.013, 14.0], [2.817, 1.648, 1.032], [4.29, 3.539, 3.901], [0.778, 7.828, 2.326], [13.395, 1.553, 10.52], [0.537, 9.853, 7.025], [3.826, 14.196, 4.691], [5.385, 3.628, 8.23], [7.377, 11.971, 4.936], [14.045, 13.595, 6.653], [7.329, 5.717, 10.479], [2.918, 7.242, 3.107], [4.143, 5.086, 0.209], [13.657, 2.483, 3.009], [3.814, 6.223, 10.977], [13.224, 8.621, 10.181], [9.378, 6.423, 0.019], [5.483, 5.533, 4.315], [7.571, 5.097, 3.29], [11.924, 5.917, 3.097], [11.509, 5.012, 10.657], [13.41, 10.736, 3.923]]}}, "structure_relaxed_by_dft": {"cubic_cell_side_angstrom": 14.421, "positions_angstrom": {"Ge": [[5.896, 10.14, 5.008], [4.834, 3.118, 1.343], [0.339, 11.645, 8.262], [9.958, 8.983, 12.209], [13.023, 8.857, 7.223], [6.433, 13.603, 3.824], [12.648, 12.227, 5.463], [12.343, 3.458, 1.776], [9.589, 11.801, 14.019], [2.963, 13.875, 10.519], [7.394, 4.577, 8.277], [6.666, 13.056, 10.007], [6.968, 3.648, 13.129], [4.627, 9.051, 7.604], [4.62, 10.708, 1.797], [1.806, 7.34, 5.957], [1.731, 5.634, 11.729], [4.829, 4.581, 10.164], [8.371, 3.852, 5.166], [0.362, 5.087, 3.807], [8.655, 0.609, 8.873], [3.681, 14.135, 2.125], [0.484, 11.765, 11.72], [10.235, 4.236, 14.119], [10.647, 2.342, 7.194], [1.334, 2.607, 10.755], [13.144, 3.778, 9.531], [1.21, 9.071, 12.951], [11.37, 12.345, 2.594], [11.774, 7.191, 9.335]], "S": [[9.976, 13.989, 14.26], [5.92, 9.303, 2.906], [8.622, 5.485, 6.695], [13.512, 12.364, 10.155], [9.113, 2.885, 8.856], [11.668, 7.047, 7.11], [10.329, 2.756, 5.036], [2.982, 1.592, 9.722], [2.008, 10.165, 11.176], [5.554, 2.895, 11.641], [11.174, 7.619, 13.542], [10.864, 11.012, 12.352], [0.874, 5.308, 5.984], [6.653, 14.395, 8.167], [10.567, 0.183, 7.766], [9.088, 3.455, 12.381], [1.731, 3.599, 12.717]], "Se": [[5.734, 12.88, 1.513], [9.803, 8.389, 9.91], [4.473, 10.009, 13.973], [8.02, 0.723, 3.477], [7.741, 9.042, 13.138], [3.004, 7.348, 7.999], [0.042, 6.984, 12.665], [1.027, 4.689, 9.454], [6.921, 2.24, 0.639], [1.572, 13.792, 12.439], [2.902, 8.348, 0.024], [12.687, 3.507, 7.235], [7.193, 10.809, 9.347], [1.862, 12.753, 1.56], [6.855, 2.176, 5.859], [3.822, 10.674, 6.05], [11.556, 10.687, 6.951], [7.403, 11.375, 13.167], [11.981, 13.749, 0.734], [1.222, 3.051, 2.913], [8.718, 13.898, 10.916], [5.004, 13.364, 11.647], [9.741, 10.827, 1.742], [2.528, 10.949, 2.892], [6.48, 5.815, 14.048], [5.255, 9.623, 9.835], [10.803, 13.484, 4.595], [2.715, 12.475, 8.709], [14.068, 10.678, 13.69], [10.045, 2.884, 1.662], [6.571, 8.357, 6.399], [12.586, 4.057, 13.877], [3.264, 1.454, 0.617], [4.471, 3.537, 3.66], [1.267, 6.925, 2.608], [13.58, 1.7, 10.596], [0.207, 9.038, 5.522], [4.198, 14.317, 4.425], [5.53, 3.427, 7.526], [7.437, 11.908, 5.108], [14.248, 13.468, 6.6], [6.927, 5.964, 10.037], [3.102, 7.464, 3.959], [4.297, 5.119, 0.187], [13.68, 1.747, 2.7], [3.793, 6.596, 11.396], [13.796, 8.429, 9.457], [9.595, 6.519, 0.225], [5.694, 5.548, 3.789], [7.872, 4.907, 3.125], [12.517, 5.35, 3.222], [11.59, 5.173, 10.597], [13.267, 11.18, 3.373]]}}, "run_times": ["melt and quench on a learned NEP in LAMMPS, and an anneal on PET-MAD-S 1.6, 6 runs (100 atoms): 736 to 859 s each on 4 vCPUs (AMD EPYC, Intel Xeon).", "r²SCAN+rVV10 relaxation in VASP, 6 runs (100 atoms): 489 to 2,686 s each on 16 vCPUs (AMD EPYC).", "r²SCAN response to a field in VASP, 4 runs (100 atoms): 1,074 to 2,662 s each on 16 vCPUs (AMD EPYC, Intel Xeon).", "r²SCAN+rVV10 force constants in VASP, 4 runs (100 atoms): 486 to 1,100 s each on 16 vCPUs (AMD EPYC, Intel Xeon).", "r²SCAN+rVV10 elastic constants in VASP, 6 runs (100 atoms): 920 to 1,510 s each on 16 vCPUs (AMD EPYC, Intel Xeon).", "HSE06 levels in VASP, 4 runs (100 atoms): 180 to 247 s each on 16 vCPUs (AMD EPYC).", "r²SCAN optical spectrum in VASP, 4 runs (100 atoms): 579 to 915 s each on 16 vCPUs (AMD EPYC, Intel Xeon)."]}